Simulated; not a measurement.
{"formula": "TiAs2", "space_group": "C2/m", "property": "electric field gradients and quadrupole couplings", "method": {"name": "r²SCAN", "program": "dft", "known_error": "In our tests on 74 crystals, 83 quadrupole couplings of various elements lay typically 10% from the measured ones, and within 25% four times in five, though small ones can be far off."}, "notes": ["The gradients are for atoms at rest. Vzz is the tensor's principal value of largest size. A coupling is the size of eQVzz/h, for the isotope's tabulated quadrupole moment Q (Stone, IAEA, INDC(NDS)-0833, 2021). A site's number counts its element's sites in the structure's order."], "caution": "Some of these results are doubtful; see the notes after them.", "structure": {"cell": {"a": 9.085, "b": 3.515, "c": 7.129, "beta": 112.94}, "sites": [["Ti", "4i", 0.1712, 0, 0.1773], ["As", "4i", 0.1514, 0, 0.539], ["As", "4i", 0.4458, 0, 0.1416]], "relaxed_in": "r²SCAN", "starting_structure": "a calculated one from the Alexandria database"}, "values": {"sites": {"Ti": {"Vzz_1e21_V_per_m2": -2.21, "asymmetry": 0.47, "isotope": "49Ti", "quadrupole_coupling_size_MHz": 13.2, "highest_NQR_line_MHz": 2.76}, "As1": {"Vzz_1e21_V_per_m2": -19.1, "asymmetry": 0.62, "Vzz_axis": "at 77° to its shortest bond (to As)", "isotope": "75As", "quadrupole_coupling_size_MHz": 143, "highest_NQR_line_MHz": 76.2}, "As2": {"Vzz_1e21_V_per_m2": 17.0, "asymmetry": 0.27, "Vzz_axis": "at 15° to its shortest bond (to As)", "isotope": "75As", "quadrupole_coupling_size_MHz": 128, "highest_NQR_line_MHz": 64.5}}}, "ground_state": {"method": "r²SCAN", "program": "dft", "energy_above_hull_meV_per_atom": 56, "magnetic_order": "none"}, "notes_on_the_results": {"notes": ["By Löwdin's projections, As1's p orbital along the axis of Vzz holds 1.32 electrons, and the two across it 1.04 each on average; As2's p orbital along the axis of Vzz holds 1.04 electrons, and the two across it 1.30 each on average. These counts move charge from anions to cations, so they compare only between sites with like neighbours, and to about 0.03 electron. In our tests such counts followed large changes of a gradient, but not always those of about 10%.", "At Ti, a coarser mesh of k-points may change the gradient by up to a quarter, or by 0.04 × 10²¹ V/m² where it is small.", "The remaining notes are on the crystal's structure and ground state.", "Another structure of this formula, one from the Materials Project in space group Pnnm, lies 44 meV per atom below the crystal."]}, "run_times": {"this_property": ["r²SCAN single point with electric field gradients, 2 runs (6 atoms): 12 s (1,944 k-points) and 24 s (3,888 k-points) on 16 vCPUs (Intel Xeon).", "r²SCAN single point (6 atoms, 864 k-points): 34 s on 4 vCPUs (Intel Xeon).", "Together these used 12 vCPU-minutes."]}}